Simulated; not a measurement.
{"fragment": "SiFI3", "formula": "SiFI3", "face": "ZrSi₂(021)", "about": "Part of a network of reactions for the thermal atomic layer deposition of ZrSi2 on itself. The slab was cut from the crystal at rev-vdW-DF2's lattice (a = 3.698, b = 14.789, c = 3.674 Å), and is 8.9 Å thick, with its lowest 56% of atoms held and Si outermost. In rev-vdW-DF2 it had the lowest surface energy, by only 2.8%, of 36 endings of 9 low-index faces that aren't polar, each in its smallest cell, at chemical potentials midway between those of the film's equilibria with its two neighbouring solids. In rev-vdW-DF2's tests of this slab with Cl, CO and an adatom, a finer k-mesh than the energies' moved an energy of adsorption by up to 0.02 eV (1.3%), a wider cell (where the site was the same) by 0.03 eV (2.3%), and more held layers by 0.10 eV (7.1%), where the percentages are of those energies' mean size. By rev-vdW-DF2's static energies this ending would take up more Si even at the film's Si-poor limit, so a lone fragment here binds to a face that would probably be partly covered.", "method": "Plane-wave PAW DFT. rev-vdW-DF2 made the structures and vibrations, from starts that learned potentials proposed, and r²SCAN+rVV10, optB88-vdW and RPBE are single points on those structures. optB88-vdW is close kin to rev-vdW-DF2, so their agreement shows little, and RPBE has no dispersion, so it binds large fragments too weakly. A star marks what is adsorbed. Each fragment is alone in its cell on a clean face, where a film that grows is crowded and rough. Energies are electronic, with no zero-point energy unless they say so. The slab is Zr18Si36, with its lowest 30 atoms held, in a cell of 0.92 nm² by 27.5 Å, with a dipole correction. Its k-mesh is 2×2 shifted for structures and 3×3 for energies, which are extrapolated from a Gaussian smearing of 0.2 eV. Each energy had a search for lower electronic states. rev-vdW-DF2's also tested for a magnet, and the other methods have spin only where it found one. Free molecules and solids were relaxed in rev-vdW-DF2 too, in cells and meshes of their own, and each method has one cutoff for them and the slab. Atoms count as bonded within 1.22 times the sum of their covalent radii plus 0.1 Å, and hollows of different stacking aren't told apart. Wavenumbers are with the slab held still, so by the reduced mass the stretch of a bond to one of its atoms is too low, by up to about half where that atom is much the lighter.", "search": "The learned potential PET-MAD relaxed 112 starts, which were made by bringing the free molecule down onto the face, so a form that lies behind a barrier isn't among them. It then tried 96 changes to the lowest. Another learned potential relaxed 144 more starts. DFT relaxed 5 of the proposed structures.", "known_errors": ["Against 9 binding energies of H, O and small molecules on Ru, Rh and Ir, derived from measurements, the mean absolute error was 0.33 eV (29% of the mean size) in rev-vdW-DF2, 0.49 (43%) in r²SCAN+rVV10, 0.33 (29%) in optB88-vdW and 0.29 (25%) in RPBE. In rev-vdW-DF2, all of them were too strong. RPBE's error is mostly that of NH₃ and two alkanes, which it binds too weakly or not at all. In rev-vdW-DF2, 7 differences between them of over 0.2 eV (0.61 on average) were 25% off, and 100% had the right sign. So rev-vdW-DF2 missed our pass mark (0.2 eV and 25%, with differences under 50% off and 85% right in sign). Trends between faces are barely tested. No measured case had a halogen, a precursor or a large ligand, or was on Mo or a compound.", "A random 75 early fragments were searched again, about three times as hard and from another seed. In rev-vdW-DF2 that found a state over 0.1 eV lower (3% of a mean formation energy) in 6 of them, by at most 0.8 eV. The larger ones among them had had about 50 to 65 starts on PET-MAD, where later ones have 112."], "adsorption_energy_eV": {"reaction": "SiFI3(g) → SiFI3*", "rev-vdW-DF2": -0.83, "r²SCAN+rVV10": -0.7, "optB88-vdW": -0.92, "RPBE": 0.19, "range": "1.11 eV, 168% of their mean size (0.22 eV without RPBE)", "signs": "differ, but only by RPBE's"}, "formation_energy_eV": {"reaction": "HF(g) + SiH4(g) + 3 HI(g) → SiFI3* + 4 H2(g)", "rev-vdW-DF2": -3.99, "r²SCAN+rVV10": -4.03, "optB88-vdW": -4.19, "RPBE": -2.62, "range": "1.57 eV, 42% of their mean size (0.20 eV without RPBE)", "signs": "agree"}, "desorption": {"about": "Whole, by detailed balance with an ideal gas, assuming that every collision sticks with no barrier, on 15 sites a nm². It may react sooner. The adsorbate's atoms vibrate harmonically on a rigid slab, with imaginary modes and those under 50 cm⁻¹ raised to that, which understates the entropy of what is loosely bound.", "°C": [200, 300, 400], "rev-vdW-DF2_zero_point_change_on_adsorbing_eV": 0.0, "free_energy_of_adsorption_at_10_Pa_eV": {"rev-vdW-DF2": [0.49, 0.75, 1.01], "r²SCAN+rVV10": [0.61, 0.87, 1.13], "optB88-vdW": [0.4, 0.66, 0.91]}, "log10_rate_constant_per_s": {"rev-vdW-DF2": [8.8, 10.1, 11.1], "r²SCAN+rVV10": [10.1, 11.2, 12.0], "optB88-vdW": [7.8, 9.3, 10.4], "range": [2.3, 1.9, 1.6]}, "unbound_at_this_structure_or_too_weakly_bound_for_a_rate_in": ["RPBE"]}, "in_rev-vdW-DF2": {"bonded": "I to 1 Si and 1 Zr", "bonds_to_the_slab_Å": {"I4–Si(s)": [2.98], "I4–Zr(s)": [3.04]}, "own_bonds_Å": {"F1–Si2": 1.61, "Si2–I3": 2.49, "Si2–I4": 2.65, "Si2–I5": 2.49}, "bader_charge_e": -0.21, "bader_charges_e": {"F1": -0.85, "Si2": 1.69, "I3": -0.39, "I4": -0.27, "I5": -0.39}, "work_function_eV": {"clean": 4.95, "with_it": 5.04}, "d_band_centre_of_the_bonded_atoms_when_clean_eV": 1.31, "largest_move_of_a_slab_atom_Å": 0.17, "wavenumbers_cm-1": "6 20 20 29 30 56 70 71 89 119 161 184 346 369 832", "poses_and_their_eV_above_it_on_the_structures_mesh": [["I to 1 Si and 1 Zr", 0.0], ["I to 1 Zr (×3)", 0.01], ["I to 1 Si and 1 Zr", 0.09]], "structure_Å": "F1 0.00 0.00 5.11; Si2 -0.50 0.34 3.62; I3 -2.83 -0.54 3.42; I4 1.15 -0.79 1.89; I5 -0.53 2.82 3.42; Zr(s) 0.30 -0.23 -0.98; Si(s) 2.62 -1.78 -0.51"}, "doubts": ["Some of these results are doubtful; see the notes after them."], "notes_on_the_results": {"doubts": ["In DFT 1 of its 5 starts didn't stay whole, and the lowest of those became SiFI2* + I*, so this minimum may be a high and short-lived one, whose energy is no guide to how strongly the face binds it."]}, "run_times": ["a search for a fragment's poses with the learned potential PET-MAD (59 atoms): 765 s on 16 vCPUs (Intel Xeon).", "relaxations with a learned potential, and not DFT (59 atoms): 20 s on one shared H100.", "rev-vdW-DF2 relaxation of a slab, 6 runs (54 to 59 atoms): 18 to 418 s each on 16 vCPUs (AMD EPYC, Intel Xeon).", "rev-vdW-DF2 single point on a slab, with a search for lower electronic states, 4 runs (54 to 59 atoms): 10 to 330 s each on 16 vCPUs (AMD EPYC, Intel Xeon).", "r²SCAN+rVV10 single point on a slab, with a search for lower electronic states, 2 runs (54 to 59 atoms): 142 to 227 s each on 16 vCPUs (Intel Xeon).", "optB88-vdW single point on a slab, with a search for lower electronic states, 2 runs (54 to 59 atoms): 33 to 75 s each on 16 vCPUs (AMD EPYC, Intel Xeon).", "RPBE single point on a slab, with a search for lower electronic states, 2 runs (54 to 59 atoms): 42 to 70 s each on 16 vCPUs (Intel Xeon).", "rev-vdW-DF2 force constants of an adsorbate by finite differences in the DFT code (59 atoms): 511 s on 16 vCPUs (Intel Xeon)."]}